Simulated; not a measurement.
{"formula": "AgNpH2Cl8", "space_group": "P-1", "property": "magnetic ground state among collinear orders", "method": {"name": "r²SCAN+rVV10", "program": "dft", "known_error": "On compounds of Ce, Yb and the actinides in our tests, it told rightly whether a magnet has a net moment or is an antiferromagnet in 29 of 41, and gave moments to 30 of 43 that have no magnetic order."}, "notes": ["The moments are spins alone, and a site's is that within a sphere whose radius is about 0.4 of its atom's shortest bond.", "A label such as Cl1 counts that element's sites, in the structure's order.", "The values with spin–orbit coupling rest on a further run, with no atom moved and the spins started along c. All the others leave it out. A small change in an actinide's spin doesn't show that the coupling matters little.", "A partly filled 5f shell has several states in r²SCAN, and a calculation can end in one that is up to 0.1 eV per atom above the lowest, with another gap and another ranking of the magnetic orders.", "The moments on neptunium are the spins alone, without the orbital moment, which opposes the spin and is usually as large or larger. The real moments on neptunium, and their order, may be quite different, or they may vanish.", "r²SCAN puts the filled 5f levels of neptunium too high and the empty ones too low, so the real gap may be much wider than r²SCAN's, as it was by 1.5 to 2 eV in our tests of three dioxides."], "caution": "Some of these results are doubtful; see the notes after them.", "structure": {"cell": {"a": 6.125, "b": 6.447, "c": 7.331, "alpha": 89.79, "beta": 89.95, "gamma": 87.69}, "sites": [["Ag", "1a", 0, 0, 0], ["Np", "1b", 0, 0, 0.5], ["H", "2i", 0.2677, 0.3579, 0.1752], ["Cl", "2i", 0.2492, 0.8279, 0.2624], ["Cl", "2i", 0.2496, 0.8304, 0.7383], ["Cl", "2i", 0.2376, 0.3089, 0.4947], ["Cl", "2i", 0.265, 0.343, -0.0013]], "relaxed_in": "r²SCAN+rVV10", "starting_structure": "a calculated one from the Alexandria database"}, "values": {"magnetic_order": "antiferromagnetic", "kind_of_order_is_decided_in_this_method": false, "net_moment_μB_per_formula_unit": 0.0, "site_moments_μB": {"Ag": [0.04, -0.04], "Np": [2.21, -2.21], "Cl1": [0.06, -0.06], "Cl2": [0.06, -0.06], "Cl3": [0.05, -0.05]}, "with_spin_orbit": {"sizes_of_spin_moments_μB": {"Np": 2.02}}, "without_it_on_the_same_k_points": {"sizes_of_spin_moments_μB": {"Np": 2.21}}, "list_of_orders": [{"order": "the ground state's order (spins opposed in all of the Np–Np pairs at 6.13 Å, all at 6.45 Å and none at 7.33 Å)", "energy_meV_per_magnetic_atom": -1.0}, {"order": "parallel spins", "energy_meV_per_magnetic_atom": 0}, {"order": "spins opposed in all of the Np–Np pairs at 6.13 Å, all at 6.45 Å and all at 7.33 Å", "energy_meV_per_magnetic_atom": 0.2}, {"order": "spins opposed in all of the Np–Np pairs at 6.13 Å, none at 6.45 Å and all at 7.33 Å", "energy_meV_per_magnetic_atom": 0.7}]}, "ground_state": {"method": "r²SCAN+rVV10", "program": "dft", "energy_above_hull_meV_per_atom": 17}, "notes_on_the_results": {"notes": ["By their coarse meshes of k-points, the list's energies can be several meV off.", "The magnetic order is undecided, since the lowest states are too close to rank with confidence. One of them has a net moment of 2.0 μB per formula unit, and the values are for another. Spins are opposed in all of the Np–Np pairs at 6.13 Å and in all at 6.45 Å. The spins form alternating (110) layers, 4.5 Å apart. With its spins parallel, the net moment is 2.00 μB per formula unit, which counts the spin outside the spheres too.", "This is the lowest state found from 14 collinear starts. The list's distances and energies, per Np, are from rougher runs with fewer k-points, on the structure relaxed from parallel spins. With the full k-points, and relaxed only where that promised a gain, this state lies 0.8 meV per Np below parallel spins. Relaxing this order promised next to no gain, so its structure is the one to which the parallel start relaxed. The gap depends on the order: in r²SCAN+rVV10 and on the same k-points, another state, with a net moment of 2.0 μB per formula unit, has a gap that is 0.07 eV narrower. In the rougher runs, an opposed order at +0.2 meV per Np has a gap in r²SCAN+rVV10 that is 0.20 eV wider than parallel spins'. The list leaves out further states, from +0.8 up."]}}